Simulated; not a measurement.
{"formula": "Y3Mn2Sb3O14", "space_group": "R-3m", "property": "band gap", "method": {"name": "HSE06, without phonons or spin–orbit coupling, but for the values that name the coupling", "program": "dft", "known_error": "In our tests on eight chalcogenides of divalent manganese, HSE06 missed the measured gap by 0.3 eV on average, and was about 1 eV too narrow in the one oxide."}, "notes": ["Excitations within a partly filled d shell can absorb light far below this gap.", "That is with the moments along c, and is only an estimate, since a magnet's band edges may be other states in the two methods.", "The remaining notes are on the crystal's structure and ground state.", "r²SCAN+U can choose the wrong magnetic order, or give one to a crystal that really has none."], "caution": "The crystal's structure or ground state is in some doubt; see the notes after the results.", "values": {"band_gap_eV": 2.53, "gap_type": "direct", "valence_top_at": "Γ", "conduction_bottom_at": "Γ", "least_direct_gap_eV": 2.53, "band_gap_with_spin_orbit_eV": 2.52, "sizes_of_the_largest_moments_within_atomic_spheres_μB": {"Mn": 4.26}}, "structure": {"cell": {"a": 7.39, "c": 17.309}, "sites": [["Y", "9d", 0.5, 0, 0.5], ["Mn", "3a", 0, 0, 0], ["Mn", "3b", 0, 0, 0.5], ["Sb", "9e", 0.5, 0, 0], ["O", "6c", 0, 0, 0.1185], ["O", "18h", 0.1343, 0.8657, 0.6863], ["O", "18h", 0.1521, 0.8479, 0.4449]], "relaxed_in": "r²SCAN+U (U = 1.7 eV on Mn)", "starting_structure": "a calculated one from the Materials Project"}, "ground_state": {"method": "r²SCAN+U", "program": "dft", "energy_above_hull_meV_per_atom": 0, "band_gap_eV": 1.62, "band_gap_with_spin_orbit_eV": 1.61, "magnetic_order": "ferrimagnetic", "kind_of_order_is_decided_in_this_method": false}, "notes_on_the_results": {"notes": ["Both edges belong to the spin of the negative moments.", "The gap with spin–orbit coupling is HSE06's, less the 0.01 eV that the coupling takes from the gap in r²SCAN+U on this structure.", "The remaining notes are on the crystal's structure and ground state.", "The magnetic order is undecided, since the lowest states are too close to rank with confidence."]}, "run_times": {"this_property": ["HSE06 single point with band energies (22 atoms, 3×3×3 k-mesh, bands at 3 k-points, spin-polarised): 47 s on 16 vCPUs (AMD EPYC)."]}}